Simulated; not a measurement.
{"formula": "KY(SeO3)2", "space_group": "Pnma", "property": "electronic permittivity and Born charges", "method": {"name": "HSE06 perturbation theory, with the ions held, on the structure from r²SCAN", "program": "dft", "known_error": "In our tests of HSE06 on 19 crystals without moments, the electronic permittivity was typically 2% from the measured one, and at worst 35% too low."}, "notes": ["The indices and the reflectance, at normal incidence, hold well below the gap and above the vibrations, and the polarisability is by Clausius and Mossotti's relation. A single permittivity is a mean over directions, and the single index and the reflectance follow from the mean electronic permittivity. The principal indices are listed lowest first, and the birefringence is their spread.", "Tensors have x along a and y in the plane of a and b, and a Born tensor is that of the atom at its site's listed position, with a row for each direction of the field. An element's sites are numbered in the structure's order.", "The structure's stability wasn't tested in HSE06.", "The remaining notes are on the crystal's structure and ground state.", "The gap in r²SCAN is typically 20 to 30% too narrow, by our tests."], "structure": {"cell": {"a": 13.432, "b": 5.737, "c": 8.705}, "sites": [["K", "4c", 0.1245, 0.25, 0.0053], ["Y", "4c", 0.4027, 0.25, 0.1925], ["Se", "4c", 0.2057, 0.25, 0.4885], ["Se", "4c", 0.4313, 0.25, 0.7802], ["O", "4c", 0.3255, 0.25, 0.4247], ["O", "4c", 0.475, 0.25, 0.9623], ["O", "8d", 0.0057, 0.5206, 0.2029], ["O", "8d", 0.2085, 0.0186, 0.6101]], "relaxed_in": "r²SCAN", "starting_structure": "a measured one from the Crystallography Open Database"}, "values": {"electronic_permittivity": 2.85, "refractive_index": 1.69, "principal_refractive_indices": [1.642, 1.678, 1.743], "birefringence": 0.101, "reflectance_below_the_gap": 0.066, "electronic_polarisability_Å3_per_formula_unit": 15.3, "electronic_permittivity_tensor": [[2.7, 0, 0], [0, 3.04, 0], [0, 0, 2.82]], "born_charges_e": [{"site": "K", "mean": 1.24, "tensor": [[1.2, 0, -0.02], [0, 1.25, 0], [-0.01, 0, 1.27]]}, {"site": "Y", "mean": 4.15, "tensor": [[3.81, 0, -0.35], [0, 4.59, 0], [-0.27, 0, 4.05]]}, {"site": "Se1", "mean": 2.6, "tensor": [[2.59, 0, -0.77], [0, 3.08, 0], [-0.99, 0, 2.12]]}, {"site": "Se2", "mean": 2.5, "tensor": [[1.64, 0, -0.33], [0, 3.07, 0], [0.12, 0, 2.8]]}, {"site": "O1", "mean": -1.86, "tensor": [[-2.45, 0, 0.78], [0, -1.05, 0], [1.4, 0, -2.08]]}, {"site": "O2", "mean": -1.64, "tensor": [[-1.16, 0, 0.46], [0, -0.97, 0], [-0.3, 0, -2.8]]}, {"site": "O3", "mean": -1.75, "tensor": [[-1.52, -0.59, 0.03], [-1.17, -2.46, -0.19], [-0.21, -0.31, -1.26]]}, {"site": "O4", "mean": -1.75, "tensor": [[-1.29, -0.57, 0.32], [-0.38, -2.53, 1.14], [0.12, 0.69, -1.42]]}]}, "ground_state": {"method": "r²SCAN", "program": "dft", "energy_above_hull_meV_per_atom": 0, "magnetic_order": "none"}, "run_times": {"this_property": ["HSE06 single point (40 atoms, 4 k-points): 28 s on 16 vCPUs (Intel Xeon).", "HSE06 DFPT permittivity and Born charges with their ground state (40 atoms, 4 k-points, further k-points of its own for the field's response): 2.5 min on 16 vCPUs (Intel Xeon).", "Together these used 47 vCPU-minutes."]}}